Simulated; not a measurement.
{"series": "Pb on Ga in β-Ga₂O₃", "what_changes": "the dopant's concentration, and with it the shape of its ordered array", "about": "These values are gathered from the members' own records, and the series may have further members that aren't given here. A pair of members is compared in the methods that have both. The methods disagree on it if two put it in opposite orders, each by more than any stated margin, and it's otherwise too close to tell if one is within that margin. Signs are counted likewise. A percentage is null where the mean size is within the margin. Agreement between methods doesn't show that they're right.", "quantities": [{"quantity": "free electrons for each dopant, with holes negative", "methods_and_checks": ["Plane-wave PAW calculations in VASP 6.6.1 (our patched build) of ordered supercells with the undoped lattice, on r²SCAN's structures (with rVV10 in a layered host), with no spin–orbit coupling. Our own script unfolds their bands onto the host's."], "members": [{"member": "1.67% of the Ga sites (6.3×10²⁰ cm⁻³)", "note": "It takes the site Ga 4i, beside 6 O. Another site or form lies close, and the other methods might prefer it. In r²SCAN, TASK and LAK it has a moment. In r²SCAN, TASK and LAK a band edge isn't well defined.", "r²SCAN": 0.0, "TASK": 0.0, "LAK": 0.0}, {"member": "4.17% of the Ga sites (1.6×10²¹ cm⁻³)", "note": "It takes the site Ga 4i, beside 6 O. Another site or form lies close, and the other methods might prefer it. In HSE06, r²SCAN, TASK and LAK it has a moment. In r²SCAN its carriers are neither clearly free nor clearly bound. In HSE06, r²SCAN, TASK and LAK a band edge isn't well defined.", "HSE06": 0.0, "TASK": 0.0, "LAK": 0.0}, {"member": "8.33% of the Ga sites (3.2×10²¹ cm⁻³)", "note": "It takes the site Ga 4i, beside 6 O. In HSE06, r²SCAN, TASK and LAK it has a moment. In r²SCAN, TASK and LAK its carriers are neither clearly free nor clearly bound. In HSE06, r²SCAN, TASK and LAK a band edge isn't well defined.", "HSE06": 0.0}], "agreement": {"margin": 0.15, "all methods": {"on_each_member's_sign": {"agree": 0, "disagree": 0, "too_close_to_tell": 2}, "on_each_pair's_order": {"agree": 0, "disagree": 0, "too_close_to_tell": 1}}, "LAK against TASK": {"on_each_member's_sign": {"agree": 0, "disagree": 0, "too_close_to_tell": 2}, "on_each_pair's_order": {"agree": 0, "disagree": 0, "too_close_to_tell": 1}, "mean_difference": 0.0, "mean_absolute_difference_as_percent_of_the_mean_size": null, "mean_absolute_difference_in_changes_between_members_as_percent_of_their_mean_size": null}}}, {"quantity": "the gap between the cell's own filled and empty bands, at the undoped lattice, in eV", "methods_and_checks": ["Plane-wave PAW calculations in VASP 6.6.1 (our patched build) of ordered supercells with the undoped lattice, on r²SCAN's structures (with rVV10 in a layered host), with no spin–orbit coupling. Our own script unfolds their bands onto the host's. It's over the k-points that were run, and counts the dopant's own bands. It's negative where they overlap, and isn't given where the carriers are clearly free or a band is partly filled. "], "members": [{"member": "1.67% of the Ga sites (6.3×10²⁰ cm⁻³)", "note": "It takes the site Ga 4i, beside 6 O. Another site or form lies close, and the other methods might prefer it. In r²SCAN, TASK and LAK it has a moment. In r²SCAN, TASK and LAK a band edge isn't well defined.", "r²SCAN": 0.298, "TASK": 0.619, "LAK": 0.579}, {"member": "4.17% of the Ga sites (1.6×10²¹ cm⁻³)", "note": "It takes the site Ga 4i, beside 6 O. Another site or form lies close, and the other methods might prefer it. In HSE06, r²SCAN, TASK and LAK it has a moment. In r²SCAN its carriers are neither clearly free nor clearly bound. In HSE06, r²SCAN, TASK and LAK a band edge isn't well defined.", "HSE06": 0.715, "r²SCAN": -0.061, "TASK": 0.344, "LAK": 0.247}, {"member": "8.33% of the Ga sites (3.2×10²¹ cm⁻³)", "note": "It takes the site Ga 4i, beside 6 O. In HSE06, r²SCAN, TASK and LAK it has a moment. In r²SCAN, TASK and LAK its carriers are neither clearly free nor clearly bound. In HSE06, r²SCAN, TASK and LAK a band edge isn't well defined.", "HSE06": 0.357, "r²SCAN": -0.474, "TASK": -0.026, "LAK": -0.116}], "agreement": {"margin": 0.01, "all methods": {"on_each_member's_sign": {"agree": 1, "disagree": 2}, "on_each_pair's_order": {"agree": 3, "disagree": 0}}, "TASK against r²SCAN": {"on_each_member's_sign": {"agree": 2, "disagree": 1}, "on_each_pair's_order": {"agree": 3, "disagree": 0}, "mean_difference": 0.391, "mean_absolute_difference_as_percent_of_the_mean_size": 140.9, "mean_absolute_difference_in_changes_between_members_as_percent_of_their_mean_size": 16.5}, "LAK against r²SCAN": {"on_each_member's_sign": {"agree": 2, "disagree": 1}, "on_each_pair's_order": {"agree": 3, "disagree": 0}, "mean_difference": 0.316, "mean_absolute_difference_as_percent_of_the_mean_size": 113.7, "mean_absolute_difference_in_changes_between_members_as_percent_of_their_mean_size": 10.0}, "HSE06 against r²SCAN": {"on_each_member's_sign": {"agree": 0, "disagree": 2}, "on_each_pair's_order": {"agree": 1, "disagree": 0}, "mean_difference": 0.803, "mean_absolute_difference_as_percent_of_the_mean_size": 300.4, "mean_absolute_difference_in_changes_between_members_as_percent_of_their_mean_size": 13.3}}}, {"quantity": "the lattice's mean linear strain over the dopants' density, in Å³", "methods_and_checks": ["r²SCAN in VASP 6.6.1 (our patched build): the stress of an ordered supercell, relaxed at the undoped lattice, over the host's stiffness. Against measured lattices, for 17 dopants in Si, Ge, diamond, GaAs, GaSb and two oxides, the median error in the strain over the dopants' density was 0.25 Å³, or 9%, with every sign right, which passed our check. In those oxides, Nb's in SrTiO₃ was 1% too large, and Sn's in In₂O₃ 37% too small. It has no layered host."], "members": [{"member": "1.67% of the Ga sites (6.3×10²⁰ cm⁻³)", "note": "It takes the site Ga 4i, beside 6 O. Another site or form lies close, and the other methods might prefer it. In r²SCAN, TASK and LAK it has a moment. In r²SCAN, TASK and LAK a band edge isn't well defined.", "r²SCAN": 5.14}, {"member": "4.17% of the Ga sites (1.6×10²¹ cm⁻³)", "note": "It takes the site Ga 4i, beside 6 O. Another site or form lies close, and the other methods might prefer it. In HSE06, r²SCAN, TASK and LAK it has a moment. In r²SCAN its carriers are neither clearly free nor clearly bound. In HSE06, r²SCAN, TASK and LAK a band edge isn't well defined.", "r²SCAN": 5.04}, {"member": "8.33% of the Ga sites (3.2×10²¹ cm⁻³)", "note": "It takes the site Ga 4i, beside 6 O. In HSE06, r²SCAN, TASK and LAK it has a moment. In r²SCAN, TASK and LAK its carriers are neither clearly free nor clearly bound. In HSE06, r²SCAN, TASK and LAK a band edge isn't well defined.", "r²SCAN": 4.78}]}]}